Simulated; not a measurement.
{"formula": "V2FeNi", "space_group": "P4/mmm", "property": "magnetic ordering temperature, exchange couplings and magnons", "method": {"name": "r²SCAN linear response, with a classical Monte Carlo", "program": "The DFT code and UppASD 6.0.2"}, "notes": ["These values belong to the calculated collinear order, which may well not be the real one, and another order would have others.", "The spins are turned slightly, with all the electrons free to relax, and the energy is mapped on E = −Σ J e·e over pairs of unit vectors, so a positive J favours parallel spins.", "The Curie–Weiss temperature is much rougher than an ordering temperature, and can have the wrong sign where couplings compete.", "A coupling's neighbours are the number of such pairs that an atom of its first site has, on average.", "The remaining notes are on the crystal's structure and ground state.", "r²SCAN puts the magnetic metals Cr, Fe and Co too low in energy beside many of their compounds, so one that has been made can seem unstable, most of all where that element is among its competing phases.", "r²SCAN can give a metal moments that are too large, or that the real one lacks, and can choose the wrong order."], "caution": "Some of these results are doubtful; see the notes after them.", "structure": {"cell": {"a": 2.963, "c": 5.676}, "sites": [["V", "2g", 0, 0, 0.2492], ["Fe", "1c", 0.5, 0.5, 0], ["Ni", "1d", 0.5, 0.5, 0.5]], "relaxed_in": "r²SCAN", "starting_structure": "a calculated one from the Alexandria database"}, "values": {"curie_temperature_K": 904, "mean_field_temperature_K": 1230, "curie_weiss_temperature_K": -877, "model_keeps_the_order": true, "magnon_bandwidth_meV": 463, "spin_wave_stiffness_meV_Å2": 1390, "exchange_stiffness_pJ_per_m": 21, "mean_spins_with_what_they_induce_μB": {"V": 2.04, "Fe": 2.23}, "chief_couplings": [{"pair": "V–Fe", "distance_Å": 2.53, "neighbours": 4, "spins": "opposed", "J_meV": -48.2}, {"pair": "V–Fe", "distance_Å": 4.89, "neighbours": 8, "spins": "opposed", "J_meV": -3.0}, {"pair": "V–V", "distance_Å": 2.83, "neighbours": 1, "spins": "parallel", "J_meV": -13.1}, {"pair": "V–V", "distance_Å": 2.85, "neighbours": 1, "spins": "parallel", "J_meV": 39.7}, {"pair": "V–V", "distance_Å": 2.96, "neighbours": 4, "spins": "parallel", "J_meV": -5.9}, {"pair": "V–V", "distance_Å": 4.1, "neighbours": 4, "spins": "parallel", "J_meV": -4.0}, {"pair": "V–V", "distance_Å": 4.1, "neighbours": 4, "spins": "parallel", "J_meV": 2.3}, {"pair": "V–V", "distance_Å": 5.06, "neighbours": 4, "spins": "parallel", "J_meV": 11.7}, {"pair": "V–V", "distance_Å": 5.06, "neighbours": 4, "spins": "parallel", "J_meV": 8.5}, {"pair": "Fe–Fe", "distance_Å": 2.96, "neighbours": 4, "spins": "parallel", "J_meV": 9.9}, {"pair": "Fe–Fe", "distance_Å": 5.68, "neighbours": 2, "spins": "parallel", "J_meV": 12.1}]}, "ground_state": {"method": "r²SCAN", "program": "dft", "energy_above_hull_meV_per_atom": 131, "magnetic_order": "ferrimagnetic", "kind_of_order_is_decided_in_this_method": null}, "notes_on_the_results": {"notes": ["In this calculation it is a metal. The moment on Ni (0.65 μB) counts as induced, and not as a spin. Induced moments are by Hirshfeld's partitioning.", "All of one atom's couplings add up to: V +226, Fe +442 meV. In such a sum each counts as positive where it favours this order. The model fades them out between 12 and 24 Å, and each sum is of the faded ones, though the chief couplings are given whole. In the model, parallel spins lie 260 meV per spin above this order, with the structure held.", "In the model this order is stable against every small turn, so no spiral, canting or other order lies lower.", "Couplings that oppose this order cancel 35% of those that favour it. The Monte Carlo's figure is sensitive to errors in that share. In a ferrimagnet the Curie–Weiss temperature describes only the susceptibility far above the transition, and says little about the transition itself.", "The magnons are from linear spin-wave theory without anisotropy. The higher magnons would be broadened by the electrons' spin flips.", "The response is on a k-mesh of 1,728 points, with a smearing of 0.1 eV.", "A metal's distant couplings converge slowly. In our test on 142 metals of up to 16 atoms, by the force theorem, a k-mesh 1.5 times as fine, with the couplings faded out by 36 Å, changed the mean-field temperature by a median 1%. It changed those stiffnesses and magnon speeds that we would give as values by a median 3%, and one in ten by over 14%, and it reversed the order's stability against small turns in 9 of the metals.", "The remaining notes are on the crystal's structure and ground state.", "Whether the kind of order is decided isn't given, since it didn't pass our checks.", "The crystal's relaxation moved far from the starting structure."]}, "run_times": {"this_property": ["r²SCAN single point (4 atoms, 294 k-points, spin-polarised, light settings): 7 s on 4 vCPUs (Intel Xeon).", "r²SCAN single point with exchange couplings (4 atoms, 1,728 k-points, spin-polarised): 8.5 min on 4 vCPUs (Intel Xeon).", "UppASD, classical Heisenberg Monte Carlo temperature scan with the model's ground state and spin waves (3 spins and 5,242 couplings per cell, supercells of some thousands of spins): 13 min on 4 vCPUs (AMD EPYC).", "Together these used 87 vCPU-minutes."]}}